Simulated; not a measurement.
{"step": "MoF5* → MoF4* + F*", "covered_by": "Mo*, 24 in the cell, or 17.7 a nm²", "face": "Mo₃Si(110)", "about": "Part of a network of reactions for the thermal atomic layer deposition of Mo3Si on itself. The slab was cut from the crystal at rev-vdW-DF2's lattice (a = 4.891 Å), and is 6.7 Å thick, with its lowest 44% of atoms held and Si outermost. In rev-vdW-DF2 it had the lowest surface energy of 15 endings of 5 low-index faces that aren't polar, each in its smallest cell, at chemical potentials midway between those of the film's equilibria with its two neighbouring solids. In rev-vdW-DF2's tests of this slab with Cl, CO and an adatom, a finer k-mesh than the energies' moved an energy of adsorption by up to 0.008 eV (0.5%), a wider cell (where the site was the same) by 0.005 eV (0.3%), and more held layers by 0.05 eV (3.1%), where the percentages are of those energies' mean size.", "method": "Plane-wave PAW DFT in our DFT code. rev-vdW-DF2 made the structures and vibrations, from starts that learned potentials proposed, and r²SCAN+rVV10, optB88-vdW and RPBE are single points on those structures. optB88-vdW is close kin to rev-vdW-DF2, so their agreement shows little. RPBE has no dispersion, so it binds large fragments too weakly, to the slab and to each other. A star marks what is adsorbed. Energies are electronic, with no zero-point energy unless they say so. PET-MAD ran with D3 dispersion. The slab is Mo48Si24, with its lowest 32 atoms held, in a cell of 1.35 nm² by 25 Å, with a dipole correction. Its k-mesh is 2×2 shifted for structures and 3×3 shifted for energies, which are extrapolated from a Gaussian smearing of 0.2 eV. Each energy had a search for lower electronic states. rev-vdW-DF2's also tested for a magnet, and the other methods have spin only where it found one. In a bond or a structure the slab's atoms are marked (s) and the layer's (l), and z is from the slab's highest atom under the layer alone. Atoms count as bonded within 1.22 times the sum of their covalent radii plus 0.1 Å, and hollows of different stacking aren't told apart. Wavenumbers are with the slab held still, so by the reduced mass the stretch of a bond to one of its atoms is too low, by up to about half where that atom is much the lighter. The layer is held still too, so the stretch of a heavy atom's bond to one of its light atoms can be several times too low. The layer serves as the surface. Its atoms stay near their places in the lowest arrangement found in which all touch the slab, and none of the slab's moves by over about 1.8 Å. Each energy is taken against that layer alone. Whatever the equation names is added to the whole layer. Whether such a layer would form, or last at a process's temperature, isn't tested here. Each reactant and product is at its lowest found, in a cell of its own with the whole layer.", "the_layer_alone_in_rev-vdW-DF2": {"copies_by_their_bonds": {"Mo to 3 Mo and 3 Si": 8, "Mo to 2 Mo and 2 Si": 8, "Mo to 1 Si": 8}, "contacts_of_bonding_length_between_copies": {"Mo–Mo": 80}}, "search": "The learned potential PET-MAD began 18 scans and 40 guesses with the bonds half made, and refined the lowest. DFT tried 2 of its lowest paths, and a lower one may exist. Moves between sites are taken to be faster than the step.", "known_errors": ["Against 15 barriers of small molecules on Ru, Rh, Ir and NiAl, derived from measurements (three are those of functionals that match molecular beams, one of them RPBE), the mean absolute error was 0.41 eV (46% of the mean size) in rev-vdW-DF2, 0.50 (55%) in r²SCAN+rVV10, 0.35 (39%) in optB88-vdW and 0.16 (18%) in RPBE. On average rev-vdW-DF2 put the 7 from the gas 0.56 eV (77%) too low, the 5 splittings on the surface 0.29 eV (31%) too low and the 3 recombinations 0.28 eV (22%) too high. In rev-vdW-DF2, 29 differences between them of over 0.2 eV (0.87 on average) were 58% off, and 86% had the right sign. So rev-vdW-DF2 missed our pass mark (0.2 eV and 25%, with differences under 50% off and 85% right in sign). RPBE met it. Trends between faces are barely tested. No measured case had a halogen, a precursor or a large ligand, or was on Mo or a silicide.", "In all 26 whole reactions that were checked against tabulated enthalpies (of metal halides, carbonyls and RuO₄), all four methods put the way from the gaseous precursor to the film too far uphill, by a mean 1.6 to 1.9 eV a molecule (47% to 57% of the mean size). Their spread doesn't show this error, and how it's shared among the steps is unknown.", "That check is of clean faces. Among spectators only two values were checked, water's binding among O on Ru and CO's barrier to burning among O on Rh (with 0.44 of a layer, against the measured 0.5), and the mean absolute error was 0.18 eV (20% of the mean size) in rev-vdW-DF2, 0.33 (37%) in r²SCAN+rVV10, 0.18 (21%) in optB88-vdW and 0.27 (30%) in RPBE. These are too few for a pass.", "A lower arrangement may exist. A fragment that is no step's reactant has seldom had such a start.", "Of 161 random states and tops on covered faces, a search twice as long from another seed found one lower by over 0.1 eV for 29 (18%), by 1.12 eV at most, and only a higher one for 25. It found one for 1 of the 2 that had none.", "In 14 random cases with no spin in the narrower cells, VASP's r²SCAN+rVV10 gave the saddles' heights over their two ends within 0.008 eV of this program's on average (1.0% of their mean size), and 0.04 eV at worst."], "outcome": "The top is a saddle that was converged on DFT's forces, with a negative curvature along its mode. DFT relaxations from its two sides gave the structures before and after it. Those could stop at 0.05 eV/Å, so either may be a shelf and no true minimum.", "top_above_the_reactants_eV": {"covered": {"rev-vdW-DF2": 0.0, "r²SCAN+rVV10": 0.18, "optB88-vdW": 0.01, "RPBE": 0.02, "range": "0.18 eV, of values near zero (0.18 eV without RPBE)"}}, "top_above_the_free_molecule_eV": {"covered": {"rev-vdW-DF2": -5.76, "r²SCAN+rVV10": -6.41, "optB88-vdW": -5.83, "RPBE": -4.38, "range": "2.03 eV, 36% of their mean size (0.65 eV without RPBE)", "signs": "agree"}, "clean": {"rev-vdW-DF2": -2.69, "r²SCAN+rVV10": -2.9, "optB88-vdW": -2.7, "RPBE": -1.36}}, "rise_of_the_top_from_the_clean_face_eV": {"rev-vdW-DF2": -3.07, "r²SCAN+rVV10": -3.52, "optB88-vdW": -3.13, "RPBE": -3.01, "range": "0.51 eV, 16% of their mean size (0.45 eV without RPBE)", "signs": "agree"}, "rates": {"about": "By transition-state theory, at kT/h over the highest in free energy of the top and the two sides, with no tunnelling, diffusion or count of equivalent paths. Where two fragments meet, a constant is per site, and is to be multiplied by both coverages. The adsorbate's atoms vibrate harmonically on a rigid slab, with imaginary modes and those under 50 cm⁻¹ raised to that, which understates the entropy of what is loosely bound. They leave out the layer's own vibrations and the entropy of its arrangements. The products apart have no energy here, so no rise to them is counted.", "°C": [200, 300, 400], "forward": {"rev-vdW-DF2_zero_point_change_to_the_top_eV": -0.01, "rev-vdW-DF2_prefactor_over_the_top_at_300_°C_per_s": "2.9e+12", "log10_rate_constant_per_s": {"rev-vdW-DF2": [12.5, 12.5, 12.5], "r²SCAN+rVV10": [10.6, 10.9, 11.2], "optB88-vdW": [12.4, 12.4, 12.5], "RPBE": [12.4, 12.4, 12.4], "range": [1.9, 1.6, 1.3], "range_without_RPBE": [1.9, 1.6, 1.3]}}, "from_the_gas": {"about": "Of an ideal gas that is trapped at every collision, and then either leaves or takes this step, on 15 sites a nm².", "collisions_per_site_and_s_at_10_Pa": [5800.0, 5300.0, 4900.0], "log10_chance_per_collision": {"rev-vdW-DF2": [0.0, 0.0, 0.0], "r²SCAN+rVV10": [0.0, 0.0, 0.0], "optB88-vdW": [0.0, 0.0, 0.0], "RPBE": [0.0, 0.0, 0.0], "range": [0.0, 0.0, 0.0], "range_without_RPBE": [0.0, 0.0, 0.0]}}}, "in_rev-vdW-DF2": {"apart": {"MoF5*": "Mo to 6 Mo; F to 1 Mo (×3); F to 2 Mo"}, "along_the_path": {"before": {"eV_against_the_top_on_the_structures_mesh": 0.0, "parting_Mo1–F3_Å": 2.33, "bonded": "Mo to 6 Mo; F to 1 Mo (×3); F to 2 Mo"}, "top": {"eV_against_the_top_on_the_structures_mesh": 0.0, "parting_Mo1–F3_Å": 2.52, "bonded": "Mo to 6 Mo; F to 1 Mo (×3); F to 2 Mo"}, "after": {"eV_against_the_top_on_the_structures_mesh": -2.62, "parting_Mo1–F3_Å": 4.46, "bonded": "Mo to 6 Mo; F to 2 Mo (×2); F to 1 Mo (×2)"}}, "at_the_top": {"bonds_to_the_slab_Å": {"Mo1–Mo(l)": [2.79, 2.85, 2.97, 3.01, 3.04, 3.24], "F2–Mo(l)": [1.97], "F3–Mo(l)": [2.15, 2.2], "F4–Mo(l)": [2.02], "F6–Mo(l)": [2.01]}, "own_bonds_Å": {"Mo1–F2": 2.21, "Mo1–F3": 2.52, "Mo1–F4": 2.16, "Mo1–F5": 1.9, "Mo1–F6": 2.14}, "bader_charge_e": -1.89, "bader_charges_e": {"Mo1": 1.38, "F2": -0.65, "F3": -0.71, "F4": -0.67, "F5": -0.59, "F6": -0.65}, "work_function_eV": {"the_layer_alone": 4.19, "with_it": 5.12}, "wavenumbers_cm-1": "57i 72 83 101 112 149 177 196 210 228 240 280 285 362 430 471 499 599", "structure_Å": "Mo1 0.00 0.00 3.85; F2 -2.00 0.72 4.46; F3 2.01 1.52 3.73; F4 -1.22 -1.70 4.38; F5 0.27 0.63 5.61; F6 1.47 -1.40 4.53; Mo(l) 1.57 -1.94 2.59; Mo(l) -0.25 2.01 1.61; Mo(l) -1.78 -2.39 2.57; Mo(l) -2.51 0.96 2.57; Mo(l) -0.71 -0.85 1.01; Mo(l) 1.81 0.63 1.73; Mo(l) 1.97 3.35 2.58"}}, "notes": ["Past the top further bonds part, to give MoF* + 4 F*, so the path doesn't end at the equation's products."], "doubts": ["Some of these results are doubtful; see the notes after them."], "notes_on_the_results": {"doubts": ["MoF5* has a moment in r²SCAN+rVV10 that differs from rev-vdW-DF2's by over 2 μB, so that energy may include the slab's own magnetism.", "In rev-vdW-DF2 2 of 5 starts of MoF5* didn't stay as they were. The lowest of those became MoF* + 4 F*, 2.61 eV below the given state, which may be short-lived.", "On PET-MAD 70 of 112 starts of MoF5* broke up, so it may split as it lands. Its state is only the lowest that stayed whole."]}, "run_times": ["a search for a fragment's layers with the learned potential PET-MAD (100 atoms): 3,486 s on 16 vCPUs (AMD EPYC).", "anneals by molecular dynamics, and relaxations with a learned potential, and not DFT (96 atoms): 92 s on one shared H100.", "relaxations with a learned potential, and not DFT (96 atoms): 1 s on one shared H100.", "rev-vdW-DF2 relaxation of a slab in our DFT code, 5 runs (96 atoms): 109 to 279 s each on 16 vCPUs (AMD EPYC, Intel Xeon).", "rev-vdW-DF2 single point on a slab in our DFT code, with a search for lower electronic states, 4 runs (96 to 102 atoms): 31 to 730 s each on 16 vCPUs (AMD EPYC, Intel Xeon).", "a search for a fragment's poses with the learned potential PET-MAD (102 atoms): 1,981 s on 16 vCPUs (AMD EPYC).", "a search for a step's saddles with the learned potential PET-MAD (102 atoms): 2,323 s on 16 vCPUs (AMD EPYC).", "rev-vdW-DF2 search for a saddle and its ends in our DFT code, with the learned potential PET-MAD choosing the steps, 2 runs (102 atoms): 1,450 to 6,161 s each on 16 vCPUs (Intel Xeon).", "r²SCAN+rVV10 single point on a slab in our DFT code, with a search for lower electronic states, 2 runs (96 to 102 atoms): 244 to 331 s each on 16 vCPUs (AMD EPYC, Intel Xeon).", "optB88-vdW single point on a slab in our DFT code, with a search for lower electronic states, 2 runs (96 to 102 atoms): 159 to 449 s each on 16 vCPUs (Intel Xeon).", "RPBE single point on a slab in our DFT code, with a search for lower electronic states, 2 runs (96 to 102 atoms): 100 to 129 s each on 16 vCPUs (Intel Xeon).", "rev-vdW-DF2 relaxation of a held top in our DFT code, with the learned potential PET-MAD choosing the steps (102 atoms): 559 s on 16 vCPUs (Intel Xeon).", "rev-vdW-DF2 force constants of an adsorbate by finite differences in our DFT code (102 atoms): 998 s on 16 vCPUs (Intel Xeon)."]}